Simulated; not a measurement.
{"material": "amorphous SiO₂/largely crystalline HfO₂ with an oxide layer of 75% Sc and 25% Ge", "family": "dipole layers between amorphous silica and largely crystalline hafnia", "design": {"dopant": "Ge", "codopant": "Sc", "share": 75}, "added_cations_1e14_per_cm2": {"Ge": 1.81, "Sc": 5.44}, "method": "Learned potentials made this structure. NEP89 quenched the two films, and PET-MAD relaxed them, and then, with every mass set to 25 u, melted the middle of the stack at 5000 K, held it at 3200 K for 4.5 ps, cooled it to 1400 K in 9 ps and then to 100 K, and relaxed it. r²SCAN at 500 eV (PAW, Γ point, dipole correction) then relaxed it for up to 12 steps, towards 0.12 eV/Å. Atoms tagged 0 stayed where the potentials put them, and those tagged 2 moved as one body. The undoped stacks' and crystalline oxides' values were calculated beforehand in the DFT code, with the same PAW files. A threshold shift is the vacuum step of a blank, which is the same stack with a layer of HfO₂, less this stack's.", "check_against_measurements": "This method missed its check: for six elements, differences between mean shifts were 0.32 V off, where 0.25 was allowed and predicting no change gives 0.44. That supports a large change's direction, and not its size. The other quantities are unchecked. No measured shift was compared for Ge. Measured with Sc alone, in other stacks: −0.05 V for a whole film of its oxide, with fixed charge taken out (Adachi et al., ECS Transactions 11(4), 157, 2007).", "limits": "There is no silicon channel, gate metal or fixed charge, and the layer was put at the interface by hand. The potentials have no explicit long-range electrostatics. PET-MAD's energies favour large dipoles more than r²SCAN's do, so it probably exaggerates differences between layers. The slab's free faces can set its gap. The melt's height is fixed by an assumed volume for each oxide, which the added thickness mostly repeats.", "note": "This is one small glass. Its step scatters from glass to glass by 0.6 to 1.2 V, depending on the layer, so only the mean of many is a prediction. A state's shares are as the DFT code divides it among the atoms, and another division would give other shares.", "zero_of_the_shifts": "The blank only adds HfO₂ to HfO₂, which should shift nothing, yet its vacuum step lies 0.26 ± 0.05 V from that of the stack with no layer, for an unknown cause. So the zero of these shifts is unsure by about that much, and those from the blank were mostly more negative than the measured ones. This layer's mean shift is negative from the blank and positive from the stack with no layer, so the calculation doesn't show which way it moves a threshold.", "threshold_shift_of_all_cells_V": {"mean": -0.05, "standard_error": 0.074, "cells": 128, "mean_from_the_stack_with_no_layer": 0.215}, "r2SCAN": {"vacuum_step_hafnia_less_silica_eV": -0.335, "slab_gap_eV": 3.736, "highest_filled_state_shares": {"O": 0.93, "Si": 0.0, "Hf": 0.07, "Sc": 0.0, "Ge": 0.0}, "lowest_empty_state_shares": {"O": 0.56, "Si": 0.11, "Hf": 0.1, "Sc": 0.18, "Ge": 0.05}, "threshold_shift_V": -1.527, "largest_force_left_eV_per_angstrom": 0.071, "dopants": {"Ge": {"effective_coordination_number": 4.25, "oxygen_bond_angstrom": 1.792, "share_of_its_oxygens_on_Si": 0.56, "share_of_its_oxygens_on_Hf": 0.33}, "Sc": {"effective_coordination_number": 4.58, "oxygen_bond_angstrom": 2.047, "share_of_its_oxygens_on_Si": 0.32, "share_of_its_oxygens_on_Hf": 0.59}}, "Si_O_Si_bridges": 43, "oxygens_on_one_Si": 10, "O_O_bonds": 0}, "structure_from_the_learned_potentials": {"cell_angstrom": [10.5, 10.5, 29.0], "elements": "O O O O Si O Si O O O O O Si O O Si Si Si O Si Si O O O Si O Si O O Si O O O Si O O O O O Si Si O O Si O O O O O Si Si O O O O O O Si Si O Si O O O Si Si O O Si O O Si O Hf Hf O O O O O O O O O O O O Hf O O Hf Hf O O O Hf Hf O O Hf O Hf Hf O Hf Hf Hf Hf O O Hf O Hf O O O O O O O O O O Hf O O O O Hf Hf Hf Hf O O O O Hf O Hf O O Hf O O O O O O Sc Sc O O O Ge Sc O Sc O Ge Sc Sc O O O O", "tags": "010011110010000101000110111100010010000011101100100010111111000110101101212112222211122112221222111211121121112222121111211121222112122222212111111111111111111111111", "positions_angstrom": [[7.958, 3.794, 7.839], [6.041, 8.621, 10.357], [5.118, 6.359, 5.538], [9.864, 5.05, 6.288], [2.923, 9.721, 9.759], [0.684, 3.055, 9.917], [2.802, 1.713, 11.766], [2.652, 0.712, 10.457], [9.252, 0.925, 7.99], [0.346, 1.408, 5.857], [3.635, 3.161, 11.672], [6.62, 9.999, 7.852], [1.799, 3.466, 8.801], [5.679, 4.941, 7.627], [5.818, 0.955, 5.68], [0.28, 6.675, 12.285], [1.825, 1.175, 6.534], [5.851, 8.498, 11.993], [1.164, 7.209, 6.745], [4.845, 2.131, 6.23], [5.746, 4.946, 5.995], [6.734, 3.763, 9.898], [6.591, 2.069, 12.329], [1.703, 10.051, 6.54], [0.107, 1.902, 10.89], [2.844, 5.817, 11.116], [6.835, 5.201, 10.716], [5.188, 5.365, 10.736], [5.318, 7.782, 7.868], [0.31, 5.913, 7.319], [3.46, 8.271, 6.194], [1.204, 1.954, 12.127], [8.858, 8.914, 9.019], [5.643, 9.071, 8.802], [2.955, 8.659, 10.946], [2.117, 8.838, 8.619], [7.311, 4.863, 5.53], [4.976, 3.59, 5.478], [1.847, 2.175, 7.822], [2.095, 8.552, 7.02], [9.081, 7.307, 9.601], [1.836, 5.146, 16.422], [7.825, 0.611, 10.322], [9.296, 1.217, 6.36], [6.932, 4.237, 16.645], [3.262, 3.899, 9.338], [4.357, 10.012, 9.119], [9.771, 6.56, 8.345], [7.72, 6.402, 9.944], [6.4, 3.652, 8.311], [5.002, 7.804, 6.268], [8.697, 2.614, 5.784], [10.095, 7.286, 10.902], [8.28, 0.032, 5.811], [10.365, 0.446, 10.212], [4.589, 7.498, 12.404], [1.739, 7.346, 12.695], [9.012, 0.03, 9.335], [7.903, 1.294, 11.829], [0.186, 5.098, 12.39], [6.719, 10.214, 6.215], [3.318, 1.574, 5.957], [5.481, 2.404, 7.74], [9.251, 2.318, 11.729], [10.291, 8.42, 14.768], [8.514, 4.124, 6.342], [3.52, 1.018, 13.027], [6.064, 8.851, 5.59], [3.792, 4.547, 10.733], [7.258, 7.981, 12.764], [1.253, 4.799, 8.052], [3.086, 7.29, 11.783], [6.217, 2.413, 21.698], [0.594, 9.61, 19.04], [7.682, 2.411, 23.091], [2.226, 6.057, 18.716], [10.312, 7.993, 19.802], [0.964, 5.913, 21.701], [0.965, 9.418, 21.698], [0.967, 2.416, 21.708], [8.94, 9.426, 21.5], [3.728, 7.667, 23.457], [5.175, 9.598, 17.624], [4.333, 6.839, 17.1], [10.332, 10.305, 17.279], [6.534, 4.159, 23.52], [3.691, 9.428, 21.502], [2.781, 3.308, 16.117], [6.366, 6.714, 15.051], [3.727, 4.165, 23.468], [5.104, 7.662, 21.991], [7.687, 5.91, 23.09], [4.702, 3.979, 19.862], [1.29, 7.666, 23.51], [8.943, 2.414, 21.509], [5.098, 0.664, 21.99], [0.697, 4.698, 18.166], [7.729, 3.854, 19.625], [7.449, 1.84, 17.945], [10.348, 0.666, 21.993], [10.144, 0.753, 19.846], [5.292, 2.056, 13.875], [3.957, 9.485, 19.293], [6.54, 7.661, 23.516], [4.212, 5.891, 19.094], [6.026, 0.76, 16.757], [7.687, 9.415, 23.087], [6.136, 3.574, 18.346], [2.356, 0.392, 19.42], [9.884, 3.103, 17.51], [2.437, 5.913, 23.087], [6.214, 9.413, 21.701], [2.435, 2.415, 23.095], [8.974, 4.165, 23.464], [4.89, 0.684, 19.911], [1.283, 0.663, 23.519], [3.326, 8.532, 15.414], [4.749, 2.028, 17.787], [2.311, 8.691, 18.215], [6.393, 5.816, 18.783], [8.974, 0.663, 23.465], [9.81, 1.802, 15.012], [2.129, 3.096, 18.173], [8.26, 5.77, 19.489], [6.531, 0.664, 23.516], [4.381, 4.452, 17.437], [3.725, 0.666, 23.464], [1.286, 4.167, 23.522], [10.352, 7.666, 21.988], [9.146, 2.384, 19.25], [2.291, 7.196, 16.814], [10.351, 4.163, 21.996], [9.53, 5.829, 18.058], [8.941, 5.916, 21.504], [8.979, 7.667, 23.457], [3.694, 5.911, 21.504], [2.436, 9.418, 23.085], [3.692, 2.418, 21.509], [5.099, 4.16, 21.995], [10.331, 4.02, 19.898], [6.215, 5.909, 21.705], [3.414, 2.108, 19.418], [4.72, 7.705, 19.854], [8.919, 4.433, 14.574], [1.663, 3.38, 14.548], [8.368, 0.175, 12.928], [0.72, 9.819, 14.573], [0.547, 7.635, 15.934], [7.945, 6.112, 13.818], [5.254, 8.253, 15.999], [7.339, 5.174, 12.233], [1.991, 1.178, 16.003], [6.814, 1.92, 15.192], [0.302, 0.656, 15.842], [8.452, 3.057, 15.955], [4.492, 3.679, 14.797], [0.005, 3.502, 13.594], [5.787, 9.871, 12.875], [7.45, 9.506, 13.876], [5.398, 5.194, 15.899], [2.903, 10.362, 14.718], [9.913, 7.323, 13.546], [4.492, 0.892, 15.358], [8.783, 8.927, 14.983], [6.542, 9.717, 15.408]]}, "structure_after_r2SCAN": {"cell_angstrom": [10.5, 10.5, 29.0], "elements": "O O O O Si O Si O O O O O Si O O Si Si Si O Si Si O O O Si O Si O O Si O O O Si O O O O O Si Si O O Si O O O O O Si Si O O O O O O Si Si O Si O O O Si Si O O Si O O Si O Hf Hf O O O O O O O O O O O O Hf O O Hf Hf O O O Hf Hf O O Hf O Hf Hf O Hf Hf Hf Hf O O Hf O Hf O O O O O O O O O O Hf O O O O Hf Hf Hf Hf O O O O Hf O Hf O O Hf O O O O O O Sc Sc O O O Ge Sc O Sc O Ge Sc Sc O O O O", "tags": "010011110010000101000110111100010010000011101100100010111111000110101101212112222211122112221222111211121121112222121111211121222112122222212111111111111111111111111", "positions_angstrom": [[7.958, 3.794, 7.839], [6.035, 8.592, 10.323], [5.118, 6.359, 5.538], [9.864, 5.05, 6.288], [2.901, 9.764, 9.737], [0.661, 3.051, 9.883], [2.719, 1.738, 11.672], [2.596, 0.784, 10.324], [9.252, 0.925, 7.99], [0.346, 1.408, 5.857], [3.516, 3.199, 11.616], [6.62, 9.999, 7.852], [1.799, 3.466, 8.801], [5.679, 4.941, 7.627], [5.818, 0.955, 5.68], [0.23, 6.61, 12.197], [1.825, 1.175, 6.534], [5.786, 8.504, 11.945], [1.164, 7.209, 6.745], [4.845, 2.131, 6.23], [5.746, 4.946, 5.995], [6.725, 3.76, 9.886], [6.531, 2.063, 12.19], [1.703, 10.051, 6.54], [0.049, 1.891, 10.829], [2.822, 5.889, 10.965], [6.818, 5.201, 10.69], [5.17, 5.347, 10.732], [5.318, 7.782, 7.868], [0.31, 5.913, 7.319], [3.46, 8.271, 6.194], [1.128, 1.91, 12.061], [8.858, 8.914, 9.019], [5.643, 9.071, 8.802], [2.866, 8.756, 10.978], [2.117, 8.838, 8.619], [7.311, 4.863, 5.53], [4.976, 3.59, 5.478], [1.847, 2.175, 7.822], [2.095, 8.552, 7.02], [9.052, 7.306, 9.576], [1.66, 5.005, 16.146], [7.769, 0.598, 10.234], [9.296, 1.217, 6.36], [6.738, 4.034, 16.378], [3.273, 3.907, 9.284], [4.357, 10.012, 9.119], [9.771, 6.56, 8.345], [7.689, 6.401, 9.898], [6.4, 3.652, 8.311], [5.002, 7.804, 6.268], [8.697, 2.614, 5.784], [10.077, 7.287, 10.847], [8.28, 0.032, 5.811], [10.334, 0.418, 10.188], [4.516, 7.515, 12.338], [1.675, 7.295, 12.633], [8.988, 0.016, 9.313], [7.846, 1.28, 11.736], [0.179, 5.036, 12.249], [6.719, 10.214, 6.215], [3.318, 1.574, 5.957], [5.481, 2.404, 7.74], [9.178, 2.313, 11.623], [10.184, 8.359, 14.616], [8.514, 4.124, 6.342], [3.434, 0.943, 12.855], [6.064, 8.851, 5.59], [3.754, 4.578, 10.687], [7.165, 7.974, 12.711], [1.253, 4.799, 8.052], [3.014, 7.327, 11.719], [5.931, 2.242, 21.384], [0.32, 9.42, 18.757], [7.396, 2.239, 22.777], [2.01, 5.891, 18.443], [9.969, 7.782, 19.463], [0.678, 5.742, 21.388], [0.678, 9.246, 21.384], [0.681, 2.245, 21.394], [8.654, 9.255, 21.186], [3.442, 7.496, 23.143], [4.943, 9.424, 17.393], [4.147, 6.694, 16.848], [10.153, 10.189, 16.996], [6.248, 3.987, 23.206], [3.405, 9.256, 21.188], [2.718, 3.145, 15.933], [6.26, 6.598, 14.903], [3.44, 3.994, 23.154], [4.818, 7.49, 21.678], [7.401, 5.739, 22.776], [4.465, 3.813, 19.566], [1.003, 7.494, 23.196], [8.656, 2.243, 21.195], [4.812, 0.492, 21.676], [0.474, 4.527, 17.852], [7.546, 3.77, 19.322], [7.203, 1.676, 17.801], [10.062, 0.495, 21.679], [9.879, 0.566, 19.547], [5.217, 1.859, 13.71], [3.685, 9.309, 19.015], [6.254, 7.49, 23.202], [3.988, 5.73, 18.827], [5.829, 0.585, 16.609], [7.401, 9.243, 22.773], [5.936, 3.438, 18.101], [2.089, 0.233, 19.122], [9.69, 2.893, 17.242], [2.15, 5.742, 22.773], [5.928, 9.241, 21.388], [2.149, 2.243, 22.782], [8.688, 3.994, 23.15], [4.629, 0.523, 19.592], [0.996, 0.492, 23.205], [3.159, 8.382, 15.158], [4.49, 1.916, 17.476], [2.058, 8.503, 17.985], [6.181, 5.671, 18.458], [8.688, 0.491, 23.151], [9.734, 1.732, 14.747], [1.917, 2.956, 17.896], [8.065, 5.697, 19.135], [6.245, 0.492, 23.202], [4.184, 4.326, 17.154], [3.438, 0.495, 23.15], [1.0, 3.996, 23.208], [10.066, 7.495, 21.674], [8.907, 2.233, 18.988], [2.122, 7.017, 16.564], [10.064, 3.991, 21.682], [9.284, 5.612, 17.664], [8.655, 5.745, 21.19], [8.692, 7.496, 23.144], [3.408, 5.74, 21.19], [2.149, 9.246, 22.772], [3.405, 2.247, 21.196], [4.813, 3.988, 21.681], [10.123, 3.877, 19.591], [5.929, 5.738, 21.391], [3.16, 1.929, 19.133], [4.481, 7.544, 19.562], [8.866, 4.372, 14.455], [1.651, 3.243, 14.327], [8.293, 0.143, 12.815], [0.61, 9.728, 14.354], [0.369, 7.55, 15.795], [7.901, 6.084, 13.795], [5.075, 8.107, 15.777], [7.343, 5.158, 12.185], [1.88, 1.045, 15.797], [6.721, 1.677, 15.026], [0.186, 0.58, 15.612], [8.302, 2.922, 15.707], [4.432, 3.489, 14.59], [-0.037, 3.453, 13.486], [5.708, 9.905, 12.775], [7.376, 9.491, 13.791], [5.25, 5.06, 15.65], [2.772, 10.222, 14.496], [9.821, 7.233, 13.43], [4.366, 0.684, 15.16], [8.692, 8.871, 14.846], [6.433, 9.549, 15.302]]}, "run_times": ["melt and quench of 2 cells with the learned potential PET-MAD, 64 runs (165 atoms): 1,991 to 5,880 s each on 4 vCPUs (AMD EPYC, Intel Xeon).", "r²SCAN relaxation, 128 runs (165 atoms): 129 to 1,307 s each on 16 vCPUs (AMD EPYC, Intel Xeon).", "HSE06 single point, 4 runs (165 atoms): 437 to 1,139 s each on 16 vCPUs (AMD EPYC, Intel Xeon)."]}